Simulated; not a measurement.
{"material": "amorphous SiO₂/largely crystalline HfO₂ with an oxide layer of 50% Ce and 50% In", "family": "dipole layers between amorphous silica and largely crystalline hafnia", "design": {"dopant": "Ce", "codopant": "In", "share": 50}, "added_cations_1e14_per_cm2": {"Ce": 3.63, "In": 3.63}, "method": "Learned potentials made this structure. NEP89 quenched the two films, and PET-MAD relaxed them, and then, with every mass set to 25 u, melted the middle of the stack at 5000 K, held it at 3200 K for 4.5 ps, cooled it to 1400 K in 9 ps and then to 100 K, and relaxed it. r²SCAN at 500 eV (PAW, Γ point, dipole correction) then relaxed it for up to 12 steps, towards 0.12 eV/Å. Atoms tagged 0 stayed where the potentials put them, and those tagged 2 moved as one body. The undoped stacks' and crystalline oxides' values were calculated beforehand in the DFT code, with the same PAW files. A threshold shift is the vacuum step of a blank, which is the same stack with a layer of HfO₂, less this stack's.", "check_against_measurements": "This method missed its check: for six elements, differences between mean shifts were 0.32 V off, where 0.25 was allowed and predicting no change gives 0.44. That supports a large change's direction, and not its size. The other quantities are unchecked. No measured shift was compared for Ce. No measured shift was compared for In.", "limits": "There is no silicon channel, gate metal or fixed charge, and the layer was put at the interface by hand. The potentials have no explicit long-range electrostatics. PET-MAD's energies favour large dipoles more than r²SCAN's do, so it probably exaggerates differences between layers. The slab's free faces can set its gap. The melt's height is fixed by an assumed volume for each oxide, which the added thickness mostly repeats.", "note": "This is one small glass. Its step scatters from glass to glass by 0.6 to 1.2 V, depending on the layer, so only the mean of many is a prediction. A state's shares are as the DFT code divides it among the atoms, and another division would give other shares.", "zero_of_the_shifts": "The blank only adds HfO₂ to HfO₂, which should shift nothing, yet its vacuum step lies 0.26 ± 0.05 V from that of the stack with no layer, for an unknown cause. So the zero of these shifts is unsure by about that much, and those from the blank were mostly more negative than the measured ones.", "threshold_shift_of_all_cells_V": {"mean": -0.339, "standard_error": 0.061, "cells": 121, "mean_from_the_stack_with_no_layer": -0.083}, "left_out_of_the_mean_because": "the gap was under 0.2 eV", "r2SCAN": {"vacuum_step_hafnia_less_silica_eV": -1.971, "slab_gap_eV": 0.122, "highest_filled_state_shares": {"O": 0.92, "Si": 0.07, "Hf": 0.0, "In": 0.0, "Ce": 0.01}, "lowest_empty_state_shares": {"O": 0.04, "Si": 0.0, "Hf": 0.0, "In": 0.0, "Ce": 0.95}, "threshold_shift_V": 0.117, "largest_force_left_eV_per_angstrom": 0.734, "dopants": {"Ce": {"effective_coordination_number": 4.2, "oxygen_bond_angstrom": 2.192, "share_of_its_oxygens_on_Si": 0.82, "share_of_its_oxygens_on_Hf": 0.18}, "In": {"effective_coordination_number": 4.55, "oxygen_bond_angstrom": 2.112, "share_of_its_oxygens_on_Si": 0.81, "share_of_its_oxygens_on_Hf": 0.19}}, "Si_O_Si_bridges": 35, "oxygens_on_one_Si": 26, "O_O_bonds": 0}, "structure_from_the_learned_potentials": {"cell_angstrom": [10.5, 10.5, 29.0], "elements": "O O O O O O O O O O Si O O Si O Si O Si Si Si O O Si O Si Si O O O O O O O O O Si Si Si Si O O O O Si Si Si Si O O O O O O Si O Si Si Si O Si Si O O O Si O O O O O O O Hf O O Hf O O O Hf Hf O Hf O Hf Hf Hf Hf O Hf O O Hf O O O Hf Hf Hf O O O O O O O O O O O O Hf Hf O Hf Hf O O O Hf O O Hf O O O O O Hf O O O O O O Hf O O Hf O O O O Hf In Ce O O O Ce O Ce In O O O In O Ce O O O O O In O", "tags": "0000001010011001100101110011100000010111111100110101001010111010101111111112112222111122112121221122222111122212112212111111212121221221221122221111111111111111111111", "positions_angstrom": [[5.554, 1.892, 6.074], [6.562, 4.452, 5.566], [10.26, 9.547, 7.512], [0.335, 1.472, 8.631], [4.855, 10.169, 7.439], [3.696, 0.195, 5.098], [7.921, 3.408, 9.348], [0.95, 10.071, 5.185], [2.317, 5.426, 11.931], [6.982, 8.707, 7.54], [5.445, 3.518, 6.369], [0.8, 3.506, 16.642], [4.375, 0.891, 11.393], [2.313, 3.588, 6.002], [0.058, 5.784, 7.777], [3.032, 7.6, 8.529], [2.85, 7.933, 14.187], [0.138, 5.9, 6.163], [1.889, 1.726, 8.234], [7.648, 7.196, 14.902], [4.656, 7.613, 8.344], [2.59, 5.984, 8.872], [3.126, 7.221, 15.645], [6.872, 1.401, 10.743], [2.177, 0.62, 5.558], [10.296, 10.442, 8.84], [8.326, 3.23, 16.278], [1.278, 8.625, 12.15], [9.474, 2.222, 11.242], [8.821, 9.131, 5.481], [3.919, 3.954, 5.911], [5.776, 3.847, 7.959], [0.394, 7.495, 5.813], [2.238, 0.575, 7.167], [6.264, 9.827, 5.298], [5.824, 0.178, 11.06], [7.304, 8.705, 5.926], [3.311, 2.014, 10.94], [0.947, 5.777, 9.11], [1.609, 7.38, 16.392], [8.809, 0.507, 9.366], [6.319, 5.479, 10.047], [2.121, 8.292, 7.521], [1.132, 2.659, 15.262], [7.601, 5.665, 6.009], [6.919, 4.729, 8.763], [7.86, 2.84, 14.769], [8.77, 6.934, 16.112], [7.612, 5.646, 7.631], [1.103, 3.945, 14.246], [9.173, 5.46, 5.562], [0.542, 6.678, 13.865], [2.057, 3.175, 7.55], [10.387, 9.056, 5.969], [0.57, 9.722, 10.082], [5.102, 0.3, 5.955], [3.938, 1.648, 16.281], [5.566, 8.991, 8.304], [0.642, 4.445, 9.958], [1.306, 8.13, 13.722], [8.29, 1.948, 10.109], [7.103, 7.134, 5.472], [4.743, 0.495, 15.564], [1.957, 2.213, 5.136], [1.316, 8.327, 10.561], [1.336, 4.87, 5.652], [5.747, 9.603, 9.809], [0.47, 7.042, 10.075], [0.615, 9.387, 14.423], [2.865, 8.168, 10.124], [2.844, 1.52, 9.482], [8.774, 3.775, 13.72], [4.959, 2.982, 18.655], [9.396, 9.674, 17.128], [8.294, 6.623, 20.244], [1.33, 7.178, 22.369], [6.559, 6.894, 18.152], [6.461, 6.112, 15.11], [8.329, 5.812, 23.845], [10.08, 4.513, 23.474], [4.832, 1.929, 22.372], [4.832, 5.809, 23.841], [10.128, 5.841, 19.822], [8.311, 1.649, 20.208], [1.058, 3.118, 18.681], [8.27, 8.262, 17.872], [6.578, 9.761, 23.471], [6.582, 4.516, 23.472], [10.121, 7.205, 18.33], [6.62, 0.172, 19.678], [6.578, 8.289, 22.079], [3.128, 6.727, 18.38], [1.329, 1.927, 22.374], [1.219, 4.52, 20.104], [1.328, 8.618, 23.894], [8.327, 0.56, 23.849], [4.865, 8.172, 18.312], [10.004, 0.314, 19.759], [10.077, 9.763, 23.472], [3.08, 3.038, 22.088], [10.08, 3.039, 22.086], [8.326, 8.618, 23.891], [4.833, 3.369, 23.899], [2.998, 3.796, 18.534], [10.078, 1.65, 18.26], [3.097, 9.316, 18.17], [4.863, 6.984, 20.202], [4.826, 0.56, 23.844], [10.08, 8.288, 22.082], [3.079, 8.29, 22.082], [3.196, 5.606, 15.48], [8.329, 7.177, 22.367], [3.082, 5.408, 19.84], [1.368, 6.997, 20.232], [4.828, 7.177, 22.368], [3.081, 4.513, 23.474], [1.432, 1.686, 20.136], [1.33, 5.808, 23.843], [6.521, 9.389, 18.036], [6.471, 5.742, 19.772], [6.823, 4.09, 18.663], [1.154, 9.681, 19.616], [1.56, 8.027, 18.402], [4.401, 7.874, 16.352], [8.33, 3.37, 23.899], [8.446, 9.523, 19.666], [10.077, 5.76, 21.887], [3.572, 1.356, 17.891], [8.33, 1.926, 22.374], [4.765, 1.672, 20.212], [1.329, 3.367, 23.902], [3.072, 0.511, 21.888], [6.562, 1.583, 18.241], [3.08, 5.762, 21.888], [10.075, 0.511, 21.889], [3.127, 0.25, 19.63], [4.829, 8.617, 23.895], [6.577, 0.511, 21.888], [8.27, 2.746, 18.193], [4.841, 9.66, 19.912], [1.326, 0.558, 23.846], [6.581, 5.761, 21.884], [6.582, 3.04, 22.085], [3.078, 9.764, 23.472], [7.199, 5.075, 13.103], [0.696, 4.22, 12.048], [1.965, 2.115, 11.898], [3.995, 3.469, 10.789], [5.166, 5.283, 12.816], [0.149, 5.654, 15.645], [8.249, 6.804, 13.44], [4.245, 5.511, 10.941], [9.365, 10.264, 15.183], [7.405, 8.814, 15.138], [2.592, 1.99, 15.445], [9.661, 4.22, 18.731], [6.183, 10.349, 14.332], [6.376, 3.365, 14.295], [0.167, 0.578, 12.364], [0.096, 1.557, 14.695], [7.775, 1.2, 14.773], [9.085, 10.273, 12.94], [4.85, 4.447, 20.082], [4.759, 3.074, 16.52], [4.933, 4.682, 15.057], [6.161, 9.868, 12.403]]}, "structure_after_r2SCAN": {"cell_angstrom": [10.5, 10.5, 29.0], "elements": "O O O O O O O O O O Si O O Si O Si O Si Si Si O O Si O Si Si O O O O O O O O O Si Si Si Si O O O O Si Si Si Si O O O O O O Si O Si Si Si O Si Si O O O Si O O O O O O O Hf O O Hf O O O Hf Hf O Hf O Hf Hf Hf Hf O Hf O O Hf O O O Hf Hf Hf O O O O O O O O O O O O Hf Hf O Hf Hf O O O Hf O O Hf O O O O O Hf O O O O O O Hf O O Hf O O O O Hf In Ce O O O Ce O Ce In O O O In O Ce O O O O O In O", "tags": "0000001010011001100101110011100000010111111100110101001010111010101111111112112222111122112121221122222111122212112212111111212121221221221122221111111111111111111111", "positions_angstrom": [[5.554, 1.892, 6.074], [6.562, 4.452, 5.566], [10.26, 9.547, 7.512], [0.335, 1.472, 8.631], [4.855, 10.169, 7.439], [3.696, 0.195, 5.098], [7.929, 3.38, 9.308], [0.95, 10.071, 5.185], [2.157, 5.42, 11.726], [6.982, 8.707, 7.54], [5.445, 3.518, 6.369], [1.021, 3.688, 16.392], [4.395, 0.872, 11.39], [2.313, 3.588, 6.002], [0.058, 5.784, 7.777], [3.034, 7.592, 8.502], [3.017, 8.022, 13.886], [0.138, 5.9, 6.163], [1.889, 1.726, 8.234], [7.647, 7.151, 14.674], [4.656, 7.613, 8.344], [2.573, 5.972, 8.808], [3.318, 7.414, 15.389], [6.877, 1.402, 10.725], [2.177, 0.62, 5.558], [10.296, 10.442, 8.84], [8.521, 3.607, 15.844], [1.262, 8.665, 12.049], [9.502, 2.189, 11.165], [8.821, 9.131, 5.481], [3.919, 3.954, 5.911], [5.776, 3.847, 7.959], [0.394, 7.495, 5.813], [2.238, 0.575, 7.167], [6.264, 9.827, 5.298], [5.847, 0.164, 11.052], [7.304, 8.705, 5.926], [3.349, 2.009, 10.932], [0.937, 5.778, 9.092], [1.798, 7.699, 16.094], [8.813, 0.467, 9.374], [6.494, 5.442, 10.163], [2.096, 8.338, 7.57], [1.35, 2.942, 14.978], [7.601, 5.665, 6.009], [6.919, 4.729, 8.763], [8.012, 3.092, 14.372], [8.866, 6.904, 15.81], [7.612, 5.646, 7.631], [1.193, 4.262, 14.041], [9.173, 5.46, 5.562], [0.537, 7.0, 13.875], [2.057, 3.175, 7.55], [10.387, 9.056, 5.969], [0.626, 9.724, 10.028], [5.102, 0.3, 5.955], [4.112, 1.855, 15.961], [5.566, 8.991, 8.304], [0.572, 4.435, 9.891], [1.457, 8.331, 13.632], [8.281, 1.926, 10.061], [7.103, 7.134, 5.472], [4.905, 0.684, 15.271], [1.957, 2.213, 5.136], [1.331, 8.31, 10.49], [1.336, 4.87, 5.652], [5.761, 9.589, 9.806], [0.441, 7.058, 10.015], [0.949, 9.714, 14.235], [2.888, 8.086, 10.125], [2.854, 1.528, 9.477], [8.902, 3.904, 13.203], [5.126, 3.234, 18.329], [9.691, 9.88, 16.893], [8.453, 6.822, 19.927], [1.477, 7.394, 22.027], [6.707, 7.19, 17.863], [6.437, 6.248, 15.149], [8.477, 6.028, 23.503], [10.227, 4.729, 23.132], [4.979, 2.145, 22.03], [4.979, 6.025, 23.499], [10.265, 6.08, 19.469], [8.463, 1.87, 19.86], [1.229, 3.333, 18.414], [8.29, 8.511, 17.312], [6.725, 9.978, 23.129], [6.73, 4.732, 23.13], [10.292, 7.349, 17.89], [6.775, 0.432, 19.321], [6.726, 8.505, 21.737], [3.253, 7.0, 18.058], [1.476, 2.143, 22.031], [1.372, 4.77, 19.779], [1.476, 8.834, 23.552], [8.475, 0.776, 23.506], [4.989, 8.438, 18.015], [10.083, 0.508, 19.377], [10.225, 9.979, 23.13], [3.228, 3.255, 21.745], [10.227, 3.255, 21.744], [8.474, 8.835, 23.549], [4.98, 3.585, 23.556], [3.157, 4.043, 18.218], [10.202, 1.883, 17.9], [3.226, 9.573, 17.877], [4.995, 7.212, 19.867], [4.974, 0.776, 23.502], [10.227, 8.505, 21.74], [3.227, 8.506, 21.74], [3.318, 5.799, 15.335], [8.476, 7.393, 22.024], [3.239, 5.662, 19.501], [1.487, 7.245, 19.892], [4.976, 7.394, 22.025], [3.228, 4.729, 23.132], [1.592, 1.912, 19.814], [1.478, 6.024, 23.5], [6.626, 9.694, 17.615], [6.628, 5.993, 19.444], [7.003, 4.352, 18.333], [1.278, 9.938, 19.316], [1.662, 8.312, 18.104], [4.556, 8.171, 16.041], [8.478, 3.586, 23.556], [8.53, 9.739, 19.26], [10.224, 5.976, 21.544], [3.693, 1.606, 17.559], [8.477, 2.142, 22.032], [4.923, 1.916, 19.858], [1.476, 3.583, 23.559], [3.219, 0.727, 21.545], [6.751, 1.855, 17.881], [3.227, 5.978, 21.545], [10.223, 0.727, 21.546], [3.272, 0.497, 19.311], [4.976, 8.833, 23.553], [6.724, 0.727, 21.545], [8.438, 3.029, 17.754], [5.006, 9.912, 19.574], [1.474, 0.775, 23.504], [6.729, 5.977, 21.542], [6.73, 3.256, 21.742], [3.225, 9.98, 23.13], [7.168, 5.137, 12.344], [0.507, 4.054, 11.947], [1.958, 2.092, 11.847], [4.01, 3.469, 10.847], [5.122, 5.508, 12.683], [0.363, 5.916, 15.617], [8.079, 6.819, 13.167], [4.029, 5.569, 10.952], [9.725, 10.688, 15.068], [7.526, 8.773, 15.136], [2.811, 2.269, 15.067], [9.836, 4.459, 18.359], [6.468, 10.434, 14.263], [6.54, 3.596, 13.863], [0.251, 0.537, 12.196], [0.29, 1.867, 14.395], [7.954, 1.45, 14.601], [9.194, 10.27, 13.014], [5.009, 4.7, 19.731], [4.96, 3.266, 16.194], [5.043, 4.839, 14.74], [6.236, 9.843, 12.372]]}, "run_times": ["melt and quench of 2 cells with the learned potential PET-MAD, 64 runs (166 atoms): 2,064 to 6,425 s each on 4 vCPUs (AMD EPYC, Intel Xeon).", "r²SCAN relaxation, 127 runs (166 atoms): 439 to 4,465 s each on 16 vCPUs (AMD EPYC, Intel Xeon).", "HSE06 single point, 4 runs (166 atoms): 802 to 1,595 s each on 16 vCPUs (AMD EPYC, Intel Xeon).", "r²SCAN relaxation, with no result as it passed its time limit: 21,604 s on 16 vCPUs (AMD EPYC)."]}